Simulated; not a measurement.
{"film": "TiSi2", "face": "C49-TiSi₂(021)", "precursor": "TiF4", "co_reactants": ["SiH4"], "about": "A calculated cycle of thermal atomic layer deposition (ALD), in growth on one face of the film itself, so it says nothing of nucleation on another material. Its values are calculated, and use a measurement only where they say so. The precursor and the process may never have been tried, and volatility wasn't calculated. * marks an adsorbed species, (g) a gas and (s) a solid. Formulas show which atoms are joined, and no multiple bonds.", "caveat": "In rev-vdW-DF2's tests of this slab with Cl, CO and an adatom, a finer k-mesh than the energies' moved an energy of adsorption by up to 0.010 eV (0.7%), a wider cell (where the site was the same) by 0.01 eV (0.8%), and more held layers by 0.04 eV (3.3%), where the percentages are of those energies' mean size. By rev-vdW-DF2's static energies this ending would take up more Si even at the film's Si-poor limit, so a lone fragment here binds to a face that would probably be partly covered. The solid TiSi2 of a cycle's reactions is the usual form, against which this one's static energy is -0.015 eV an atom in rev-vdW-DF2. The film is taken to be this form of the crystal, though it may grow in another, or be amorphous.", "series": ["Thermal ALD on C49-TiSi₂(021) with SiH4, in which the metal's precursor changes", "Thermal ALD on C49-TiSi₂(021) from TiF4, in which the co-reactant changes", "Thermal ALD from TiF4 and SiH4, in which the film or its face changes"], "conditions": "TiF4 at 10 Pa for 2 s, then SiH4 at 100 Pa for 10 s, each followed by 5 s in vacuum.", "method": {"slab": "The slab was cut from the crystal at rev-vdW-DF2's lattice (a = 3.537, b = 13.585, c = 3.572 Å), and is 8.6 Å thick, with its lowest 56% of atoms held and Si outermost. In rev-vdW-DF2 it had the lowest surface energy, by only 0.1%, of 34 endings of 9 low-index faces that aren't polar, each in its smallest cell, at chemical potentials midway between those of the film's equilibria with its two neighbouring solids.", "dft": "Plane-wave PAW DFT in our DFT code. Each adsorbed fragment and each step was calculated alone on a slab about 11 to 14 Å wide. Learned potentials proposed poses and paths, and rev-vdW-DF2 gave the structures and the adsorbates' harmonic vibrations. r²SCAN+rVV10, optB88-vdW and RPBE are single points on those. optB88-vdW is close kin to rev-vdW-DF2, so their agreement shows little. RPBE has no dispersion, and can leave a molecule unbound on those structures, which acts as a false barrier to its landing, so its kinetics means little for bulky precursors.", "network": "The steps were listed by rule: the loss of each ligand, the scissions of small fragments, chosen transfers of H and of ligands, and the ways to volatile products. A step outside that list may be faster. A metal complex or silane that any of our cycles doses is taken only in the pose in which it lands, even where a step makes it on the face. Some have a form that is lower by 0.2 to about 2 eV, so such a step can be far too slow.", "rates": "Harmonic transition-state theory, on the adsorbates' own modes less a saddle's lowest, with those under 50 cm⁻¹ raised to that, and ideal gases with their full entropy. There's no tunnelling, and equivalent paths count once. Diffusion and a molecule's landing in its adsorbed state are assumed to have no barrier. An atom joins or leaves a solid, with no barrier, as a bare adatom. On a flat face a lone one usually lies well above the solid, so the last ligand may leave more easily at a real step or island. A metal atom can also do so with one of the face's O, as at a kink, and in a further run with one halogen. Either can give etching, which may or may not be real. Where DFT's layers of a compound film's own elements, or of Al or Zn, gather into islands, atoms also pass straight between those and the solids, which can speed etching as well as growth, though a step's values are a lone adatom's. Other atoms first have to leave theirs.", "simulation": "Our own mean-field rate equations, with 15 sites a nm² and nothing fitted to measurements, ran from the clean face for up to 100 cycles. Residues can go on building up for thousands, so even a growth that isn't marked as still changing may later fall, or stop. By-products never return, one with a metal, Si or B but no C or H leaves no faster than its vapour pressure in that functional allows (where it isn't also a reactant, and the calculated solids and 100 Pa of O2 can make it up; RPBE's is often many powers of ten above the others', and can give false etching), and the face keeps its structure. In a cycle, residues stay on top and block the face, and a solid that their chemical potentials favour is only noted. The precursor was also run by itself, on the steps that all its cycles on this face share, and once more with its metal's carbides, nitrides, oxides and phosphides free to grow and one atomic layer of the film within reach. Any carbon of its own can also become graphite, with no barrier, in a third such run, and in no other. In those three its own O, and its N except on a nitride, are crowded as its other fragments are. No other solid has a surface of its own, so the model can miss the growth of an oxide that ends a real window. The cycles ended sooner only where they repeated exactly, or were very slow to integrate. Any others are marked as still changing if their deposit varied by over 5% plus 0.005 atoms a nm² in the last 30, unless they swing. A swing's mean can depend on the time steps. The metal and each calculated compound of the film's two elements can grow, with no barrier to nucleation or to mixing, though a bare metal atom reaches a compound only through its pure solid, and one atomic layer of the earlier film can react in each cycle, or in the whole of a reactant's run by itself. Many windows rest on that depth. Si or B that nothing takes up stays adsorbed, so its dose limits itself by assumption. Bare foreign adatoms that are under 1e-20 a site name no solid, unless the face also holds islands of them, or bare carbon chains.", "crowding": "A fragment's binding weakens as in DFT's layers of it, or of one with the same two or more atoms other than H, and steeply beyond the densest, which a small cell can make too sharp for a large ligand. Any other, and NH3, is raised by the layer's spreading pressure times its van der Waals footprint, and if it's volatile by at most its binding. Any attraction in DFT's layers is left out, unless single atoms gather into islands. A gas with a calculated vapour pressure counts as volatile above 1e-4 Pa, a sharp switch that can itself start or stop the growth. Only this cycle's own layers lend their curves, so another cycle on this face may crowd the same fragment differently. A molecule that may lie on top of the layer takes almost no room, so one that evaporates slowly can pile up past a layer. A metal complex's saddle is raised as its reactants are, and any other by the mean of its two sides. There are no hydrogen bonds between unlike species, so NH3 and H2O are hindered too much. In 5678 of our rev-vdW-DF2 calculations of a fragment or a saddle in a layer of another, made after this rule was chosen, the mean rise was 0.52 eV, and 0.80 eV by this rule, whose mean error was 0.50 eV (77% of the rises' mean size). 40% of those layers were of O, CO, Cl or F, and 75% on pure metals. A full layer can jam, since a step's products need their whole size in it, which can give a false lack of growth. Growth can be very sensitive to those sizes: making one residue 7% smaller cut one cycle's a hundredfold, and giving fragments that differ only in H their own sizes, in place of one, moved some onsets by over 200 K, in several functionals alike. The model also assumes that H crowds only H, that bare metal atoms crowd only each other, that a co-reactant's own O, N, halogen, Si, B, Al or Zn species crowd only each other (but for O beside a halide or oxide precursor), and that all the rest crowd each other. In DFT's layers those groups do crowd each other. The assumption stands in for a real layer's defects and for reactions on top of it, so the groups' amounts can add up to more than a real face holds. One further run has a single group."}, "checks_against_measurements": ["This model missed our pass mark against published processes (70% of each outcome right, and temperatures within 50 K, better than guessing their median and 75% in order). So did an earlier version, whose cases guided its changes. It ran at its own doses, on flat faces, and is fitted to no case, but wasn't built blind to any. Growth counted, self-limited or not, at any temperature that the paper tried, unless one foreign solid stayed favoured. The figures are rev-vdW-DF2's. Its new cases are too few for a pass. Of 6 processes that grew the metal, it grew it in 3, but all of those are just old cases with one more dose. In 6 that grew an oxide or a nitride, it grew no metal, but nothing else either. For 7 precursors, its temperatures of decomposition were a mean 219 K from the published ones (42% of the absolute temperature; +162 K with its sign), or 120 K (23%; +40 K) if their carbon can become graphite, against 85 K for guessing their median. Many of the published ones are only upper bounds, and one is disputed. On the old cases, which are no test of the changes, it grew the metal in 19 of the 24 that did (RPBE in 4, and rev-vdW-DF2 in 2 if every adsorbate crowds every other), and wrongly in 3 of the 11 that didn't. It was off by 78 K (16%; +58 K) in 18 lowest reported temperatures of growth, against 47 K for guessing, and by 267 K (50%; +255 K) in 8 of decomposition, or 126 K (24%; +37 K) with graphite, against 86 K. Temperatures outside 50 to 650 °C count as those ends, and without graphite 9 of the 15 precursors didn't decompose below 650 °C. Most of the processes that grew the metal burn the ligands of Ru, Rh or Ir, and none confirms the model's growth from a chloride, or of a silicide or an aluminide.", "The model also missed our pass mark on published processes for Co, Cu, Ni, Pt, W and four nitrides, with no silicide or aluminide among them. They were listed beforehand, but the model was then changed after runs on closely related cycles, and a few weren't calculated. In rev-vdW-DF2 it grew the metal in 13 of 15 that did (7 if every adsorbate crowds every other, and 4 in RPBE), though two of those were only a Cu precursor's own decomposition. The count stayed at 13 until more of nitrogen's steps were added, which made it 14, but that came after these results had been seen, so the gain is no test. It grew the metal in just 2 of 12 more that had been set aside as poorer tests. It grew a conducting nitride in 2 of 10 that did, and only from 450 °C. Of 28 that gave an oxide, another nitride or nothing, it wrongly grew the conductor in 11 (4 with that crowding), and nothing in 14. With O₂ or O₃ as the only co-reactant, all 12 processes of Co, Cu, Ni and W really gave oxides, but it gave the metal in 7. It was off by a mean 122 K (23% of the absolute temperature; +89 K with its sign) in 11 lowest reported temperatures of growth, most of all on the nitrides, against 79 K for guessing their median. In 11 temperatures of decomposition, many only bounds and none on Cu or Ni, it was off by 264 K (51%; +264 K), or 135 K (26%; +84 K) with graphite, against 66 K. Those figures count as 650 °C the 2 that didn't grow below that, and the 7 that didn't decompose (1 with graphite).", "Against the tabulated enthalpies of 26 whole reactions of 12 precursors (halides, carbonyls and RuO₄), for each molecule of precursor, the mean absolute error was 1.57 eV (47% of the mean size) in rev-vdW-DF2, 1.59 (47%) in r²SCAN+rVV10, 1.94 (57%) in optB88-vdW and 1.76 (52%) in RPBE. Every one was too far uphill in every method, so the methods' spread doesn't show this error. VASP repeated three of them in all but RPBE, and was a further 0.05 to 0.36 eV uphill (2% to 13% of the error). In rev-vdW-DF2, 93 differences between them of over 0.3 eV (5.1 on average) were 15% off, and 95% had the right sign. So rev-vdW-DF2 missed our pass mark (0.5 eV and 15%). For 3 that burn two precursors' ligands, the mean absolute error was 5.53 eV (8.9% of the mean size) in rev-vdW-DF2, 4.46 (7.1%) in r²SCAN+rVV10, 5.67 (9.1%) in optB88-vdW and 4.88 (7.8%) in RPBE. So rev-vdW-DF2 missed our pass mark (the same).", "Against 15 barriers of small molecules on Ru, Rh, Ir and NiAl, derived from measurements (three are those of functionals that match molecular beams, one of them RPBE), the mean absolute error was 0.41 eV (46% of the mean size) in rev-vdW-DF2, 0.50 (55%) in r²SCAN+rVV10, 0.35 (39%) in optB88-vdW and 0.16 (18%) in RPBE. On average rev-vdW-DF2 put the 7 from the gas 0.56 eV (77%) too low, the 5 splittings on the surface 0.29 eV (31%) too low and the 3 recombinations 0.28 eV (22%) too high. In rev-vdW-DF2, 29 differences between them of over 0.2 eV (0.87 on average) were 58% off, and 86% had the right sign. So rev-vdW-DF2 missed our pass mark (0.2 eV and 25%, with differences under 50% off and 85% right in sign). RPBE met it. Trends between faces are barely tested. No measured case had a halogen, a precursor or a large ligand, or was on Mo or a silicide.", "Against 9 binding energies of H, O and small molecules on Ru, Rh and Ir, derived from measurements, the mean absolute error was 0.33 eV (29% of the mean size) in rev-vdW-DF2, 0.49 (43%) in r²SCAN+rVV10, 0.33 (29%) in optB88-vdW and 0.29 (25%) in RPBE. In rev-vdW-DF2, all of them were too strong. RPBE's error is mostly that of NH₃ and two alkanes, which it binds too weakly or not at all. In rev-vdW-DF2, 7 differences between them of over 0.2 eV (0.61 on average) were 25% off, and 100% had the right sign. So rev-vdW-DF2 missed our pass mark (0.2 eV and 25%, with differences under 50% off and 85% right in sign). Trends between faces are barely tested. No measured case had a halogen, a precursor or a large ligand, or was on Mo or a compound."], "this_network": {"fragments": 25, "steps": {"with a saddle": 30, "with an estimated top": 3, "dropped, since a fragment of theirs falls apart by itself": 1}, "layers": 7}, "how_steps_are_given": "Each functional's list is the reaction energy and the barrier (electronic, in eV), and log10 of the rate constant per second at 200, 300 and 400 °C. All are for the bare face, and count from reactants that lie apart, so crowding changes them. A rate is the constant times each reactant's coverage, and a landing's is for one site at its dose's pressure. The bonds and the prefactor are rev-vdW-DF2's, and the prefactor goes with the electronic barrier at 300 °C. The lists of fastest steps rank only scissions, chosen transfers and desorption, and not additions or most other reverse steps, which may be faster.", "cycle": {"simulation": "rev-vdW-DF2's at 300 °C", "outcome": "self-limited growth", "its last cycle's balance for each Ti atom, to two figures, without traces but with side reactions, which an endless supply of gas can make huge": "TiF4(g) + 3.3 SiH4(g) → TiSi2(s) + 0.71 SiF4(g) + 0.58 SiF2(g) + 6.6 H2(g)", "route": "One closed route along that cycle's net flows, for one unit of TiSi2. Others run beside it, so its net reaction needn't be the balance.", "net": {"reaction": "TiF4(g) + 3 SiH4(g) → TiSi2(s) + SiF4(g) + 6 H2(g)", "electronic energy, and free energy at 200, 300 and 400 °C with each gas at 1 bar, in eV": {"rev-vdW-DF2": [-1.53, -2.93, -3.19, -3.46], "r²SCAN+rVV10": [-1.63, -3.02, -3.28, -3.56], "optB88-vdW": [-1.07, -2.46, -2.72, -3.0], "RPBE": [-0.51, -1.91, -2.17, -2.44]}, "agreement": "The functionals agree on the sign at 300 °C, where they differ by up to 1.11 eV, or 39% of its mean size.", "by_other_methods": {"about": "Enthalpy at 298 K, partly from measurement. The gases and the solid's free atoms are in each method, in Gaussians, with rev-vdW-DF2's vibrations. The atoms condense by their elements' measured enthalpies of sublimation (CRC Handbook, 2000), and a compound forms from its elements in rev-vdW-DF2. It has no spin–orbit coupling, whose lowering of a heavy atom would put deposition further downhill. No rate or simulation uses it. Against the tabulated enthalpies of 12 reductions of gaseous halides and oxides by H₂, the mean absolute error was 0.46 eV (20% of the mean size) in ωB97M-V, 0.55 (23%) in ωB97M(2) and 0.35 (15%) in CCSD(T). So ωB97M-V missed our pass mark (0.5 eV and 15%). On the 26 reactions by which the slabs' methods were checked, the mean absolute error was 0.72 eV (21% of the mean size) in ωB97M-V, 0.85 (25%) in ωB97M(2) and 0.32 (9.4%) in CCSD(T). On the 3 that burn ligands, the mean absolute error was 1.68 eV (2.7% of the mean size) in ωB97M-V, 1.68 (2.7%) in ωB97M(2) and 0.32 (2.1%) in CCSD(T) (on the 1 that gave a value). No scored case had Rh or Ir.", "enthalpy_at_25_°C_eV": {"CCSD(T)": -2.7, "ωB97M-V": -2.5, "ωB97M(2)": -2.28}}}, "doses": [{"dose": "TiF4", "sum": "TiF4(g) + 2 Si* → TiSi(s) + SiF4(g)", "steps": [{"step": "TiF4(g) → TiF4*", "rev-vdW-DF2": [-0.27, 0.0, 3.9, 3.8, 3.7], "r²SCAN+rVV10": [-0.36, 0.0, 3.9, 3.8, 3.8], "optB88-vdW": [-0.37, 0.0, 3.9, 3.8, 3.8], "RPBE": [0.17, 0.17, -0.6, 0.0, 0.4]}, {"step": "TiF4* → TiF3* + F*", "rev-vdW-DF2": [-0.93, 0.18, 10.1, 10.4, 10.6], "r²SCAN+rVV10": [-1.22, 0.2, 9.9, 10.2, 10.5], "optB88-vdW": [-0.92, 0.14, 10.6, 10.8, 11.0], "RPBE": [-0.11, 0.5, 6.7, 7.6, 8.3], "bonds_at_the_saddle": "Ti–F 3.38 Å", "log10_prefactor": 12.0}, {"step": "TiF3* → TiF2* + F*", "rev-vdW-DF2": [0.23, 0.73, 5.2, 6.6, 7.5], "r²SCAN+rVV10": [0.26, 0.77, 4.7, 6.2, 7.2], "optB88-vdW": [0.27, 0.73, 5.2, 6.6, 7.5], "RPBE": [0.12, 0.6, 6.6, 7.7, 8.5], "bonds_at_the_saddle": "Ti–F 3.04 Å", "log10_prefactor": 13.0}, {"step": "TiF2* → TiF* + F*", "rev-vdW-DF2": [-0.01, 0.59, 7.2, 8.3, 9.1], "r²SCAN+rVV10": [-0.05, 0.6, 7.1, 8.2, 8.9], "optB88-vdW": [0.07, 0.65, 6.6, 7.8, 8.6], "RPBE": [-0.1, 0.39, 9.3, 10.0, 10.5], "bonds_at_the_saddle": "Ti–F 1.95 Å", "log10_prefactor": 13.5}, {"step": "TiF* → Ti* + F*", "rev-vdW-DF2": [0.89, 1.04, 1.2, 3.1, 4.5], "r²SCAN+rVV10": [0.84, 1.05, 1.1, 3.0, 4.4], "optB88-vdW": [0.91, 1.05, 1.1, 3.1, 4.4], "RPBE": [1.05, 1.05, 1.2, 3.1, 4.5], "bonds_at_the_saddle": "Ti–F 2.92 Å", "log10_prefactor": 12.3}, {"step": "Ti* → Ti(s)", "reaction_energy_eV": {"rev-vdW-DF2": 0.47, "r²SCAN+rVV10": 0.6, "optB88-vdW": 0.43, "RPBE": 0.49}}, {"step": "1/2 Ti(s) + Si* → 1/2 TiSi2(s)", "times": "2", "reaction_energy_eV": {"rev-vdW-DF2": -0.81, "r²SCAN+rVV10": -0.82, "optB88-vdW": -0.71, "RPBE": -0.78}}, {"step": "TiSi2(s) → TiSi(s) + Si*", "reaction_energy_eV": {"rev-vdW-DF2": 0.1, "r²SCAN+rVV10": 0.0, "optB88-vdW": -0.03, "RPBE": 0.07}}, {"step": "Si* + F* → SiF*", "rev-vdW-DF2": [-0.23, 0.93, 2.8, 4.5, 5.7], "r²SCAN+rVV10": [-0.2, 1.13, 0.6, 2.7, 4.2], "optB88-vdW": [-0.15, 0.82, 3.9, 5.4, 6.5], "RPBE": [-0.35, 1.02, 1.9, 3.7, 5.1], "bonds_at_the_saddle": "F–Si 2.17 Å", "log10_prefactor": 12.7}, {"step": "SiF* + F* → SiF2*", "rev-vdW-DF2": [0.11, 0.88, 3.6, 5.2, 6.4], "r²SCAN+rVV10": [0.09, 1.04, 1.9, 3.8, 5.2], "optB88-vdW": [0.02, 0.87, 3.7, 5.3, 6.4], "RPBE": [-0.01, 0.83, 4.1, 5.6, 6.7], "bonds_at_the_saddle": "F–Si 1.85 Å", "log10_prefactor": 12.9}, {"step": "SiF2* + F* → SiF3*", "rev-vdW-DF2": [-0.12, 0.6, 6.4, 7.6, 8.3], "r²SCAN+rVV10": [-0.1, 0.79, 4.4, 5.9, 6.9], "optB88-vdW": [-0.2, 0.59, 6.5, 7.6, 8.4], "RPBE": [-0.2, 0.6, 6.4, 7.5, 8.3], "bonds_at_the_saddle": "Si–F 2.07 Å", "log10_prefactor": 12.8}, {"step": "SiF3* + F* → SiF4*", "note": "Its top is the highest of several saddles.", "rev-vdW-DF2": [0.45, 0.89, 2.6, 4.3, 5.4], "r²SCAN+rVV10": [0.52, 1.0, 1.5, 3.3, 4.6], "optB88-vdW": [0.43, 0.86, 2.9, 4.5, 5.6], "RPBE": [0.07, 0.89, 2.6, 4.3, 5.4], "bonds_at_the_saddle": "F–Si 1.73 Å", "log10_prefactor": 12.1}, {"step": "SiF4* → SiF4(g)", "rev-vdW-DF2": [0.19, 0.19, 13.0, 13.1, 13.1], "r²SCAN+rVV10": [0.22, 0.22, 12.9, 13.1, 13.1], "optB88-vdW": [0.26, 0.26, 12.5, 12.8, 13.0], "RPBE": [-0.06, 0.0, 13.0, 13.1, 13.1], "log10_prefactor": 14.8}]}, {"dose": "SiH4", "sum": "TiSi(s) + 3 SiH4(g) → TiSi2(s) + 6 H2(g) + 2 Si*", "steps": [{"step": "SiH4(g) → SiH4*", "times": "3", "rev-vdW-DF2": [-0.22, 0.0, 5.0, 4.8, 4.7], "r²SCAN+rVV10": [-0.21, 0.0, 4.9, 4.8, 4.7], "optB88-vdW": [-0.21, 0.0, 4.9, 4.7, 4.6], "RPBE": [0.32, 0.32, -0.7, 0.1, 0.7]}, {"step": "SiH4* → SiH3* + H*", "times": "3", "rev-vdW-DF2": [-1.15, 0.08, 12.1, 12.1, 12.1], "r²SCAN+rVV10": [-1.35, 0.06, 12.3, 12.3, 12.3], "optB88-vdW": [-1.08, 0.15, 11.4, 11.5, 11.6], "RPBE": [-1.04, 0.13, 11.5, 11.7, 11.8], "bonds_at_the_saddle": "Si–H 1.80 Å", "log10_prefactor": 12.8}, {"step": "SiH3* → SiH2* + H*", "times": "3", "rev-vdW-DF2": [-0.03, 0.55, 7.9, 8.8, 9.4], "r²SCAN+rVV10": [-0.17, 0.63, 7.0, 8.1, 8.9], "optB88-vdW": [0.05, 0.58, 7.6, 8.6, 9.2], "RPBE": [0.04, 0.59, 7.4, 8.4, 9.1], "bonds_at_the_saddle": "Si–H 2.31 Å", "log10_prefactor": 13.6}, {"step": "SiH2* → SiH* + H*", "times": "3", "rev-vdW-DF2": [-0.49, 0.2, 11.7, 12.0, 12.3], "r²SCAN+rVV10": [-0.51, 0.33, 10.4, 10.9, 11.3], "optB88-vdW": [-0.42, 0.29, 10.8, 11.3, 11.6], "RPBE": [-0.53, 0.17, 12.0, 12.3, 12.5], "bonds_at_the_saddle": "Si–H 2.15 Å", "log10_prefactor": 13.8}, {"step": "SiH* → Si* + H*", "times": "3", "rev-vdW-DF2": [0.02, 0.42, 8.8, 9.5, 10.0], "r²SCAN+rVV10": [-0.03, 0.46, 8.4, 9.2, 9.7], "optB88-vdW": [-0.03, 0.39, 9.2, 9.8, 10.2], "RPBE": [0.08, 0.49, 8.1, 8.9, 9.5], "bonds_at_the_saddle": "Si–H 2.14 Å", "log10_prefactor": 13.2}, {"step": "TiSi(s) + Si* → TiSi2(s)", "reaction_energy_eV": {"rev-vdW-DF2": -0.1, "r²SCAN+rVV10": 0.0, "optB88-vdW": 0.03, "RPBE": -0.07}}, {"step": "2 H* → H2*", "times": "6", "note": "Its top is the highest of several saddles.", "rev-vdW-DF2": [0.77, 0.95, 3.6, 5.5, 6.8], "r²SCAN+rVV10": [0.99, 1.16, 1.5, 3.7, 5.3], "optB88-vdW": [0.72, 0.92, 4.0, 5.9, 7.1], "RPBE": [0.57, 0.84, 4.9, 6.5, 7.7], "bonds_at_the_saddle": "H–H 0.77 Å", "log10_prefactor": 13.9}, {"step": "H2* → H2(g)", "times": "6", "rev-vdW-DF2": [0.05, 0.05, 11.1, 11.0, 11.0], "r²SCAN+rVV10": [0.04, 0.04, 11.2, 11.1, 11.0], "optB88-vdW": [0.06, 0.06, 11.0, 10.9, 10.9], "RPBE": [-0.01, 0.0, 11.7, 11.5, 11.4], "log10_prefactor": 11.5}]}]}, "competing_reactions": {"fastest_steps_of_each_reactant_and_ligand": {"TiF4*": [{"step": "TiF4* → TiF4(g)", "rev-vdW-DF2": [0.27, 0.27, 12.7, 13.0, 13.1], "r²SCAN+rVV10": [0.36, 0.36, 11.7, 12.2, 12.5], "optB88-vdW": [0.37, 0.37, 11.6, 12.1, 12.4], "RPBE": [-0.17, 0.0, 13.0, 13.1, 13.1], "log10_prefactor": 15.4}, {"step": "TiF4* → TiF3* + F*", "values": "as above"}, {"step": "TiF4* + Si* → TiF3* + SiF*", "note": "Its top is the highest of several saddles.", "rev-vdW-DF2": [-1.16, 0.27, 8.9, 9.4, 9.7], "r²SCAN+rVV10": [-1.41, 0.2, 9.7, 10.0, 10.3], "optB88-vdW": [-1.07, 0.27, 9.0, 9.4, 9.8], "RPBE": [-0.46, 0.75, 3.8, 5.2, 6.1], "bonds_at_the_saddle": "Ti–F 1.91 Å, F–Si 2.05 Å", "log10_prefactor": 11.8}], "SiH4*": [{"step": "SiH4* → SiH4(g)", "rev-vdW-DF2": [0.22, 0.22, 13.0, 13.1, 13.1], "r²SCAN+rVV10": [0.21, 0.21, 13.0, 13.1, 13.1], "optB88-vdW": [0.21, 0.21, 13.0, 13.1, 13.1], "RPBE": [-0.32, 0.0, 13.0, 13.1, 13.1], "log10_prefactor": 15.0}, {"step": "SiH4* → SiH3* + H*", "values": "as above"}, {"step": "SiH4* + F* → SiH3* + HF*", "rev-vdW-DF2": [0.35, 1.4, -0.8, 1.6, 3.4], "r²SCAN+rVV10": [0.38, 1.47, -1.6, 1.0, 2.9], "optB88-vdW": [0.44, 1.46, -1.5, 1.1, 2.9], "RPBE": [0.18, 1.38, -0.6, 1.8, 3.5], "bonds_at_the_saddle": "Si–H 1.81 Å, H–F 1.31 Å", "log10_prefactor": 13.9}]}, "the_precursor_alone": {"about": "One dose and purge of the precursor on the clean face at 400 °C, in rev-vdW-DF2's simulation.", "gases_given_off_less_taken_up_per_nm2": {"SiF2(g)": 2.5, "TiF4(g)": -2.1, "TiF3(g)": 0.4, "SiF4(g)": 0.047}, "left_on_each_nm2": {"Si*": 3.5, "TiF*": 2.2}, "one_of_its_routes": "5/4 TiSi2(s) + TiF4(g) → 1/4 Ti5Si4(s) + TiF* + 3/2 SiF2(g)", "steps": [{"step": "TiF4(g) → TiF4*", "values": "as above"}, {"step": "TiF4* → TiF3* + F*", "values": "as above"}, {"step": "TiF3* → TiF2* + F*", "values": "as above"}, {"step": "TiF2* → TiF* + F*", "values": "as above"}, {"step": "5/6 TiSi2(s) → 1/6 Ti5Si4(s) + Si*", "times": "3/2", "reaction_energy_eV": {"rev-vdW-DF2": 0.17, "r²SCAN+rVV10": 0.1, "optB88-vdW": 0.05, "RPBE": 0.15}}, {"step": "Si* + F* → SiF*", "times": "3/2", "values": "as above"}, {"step": "SiF* + F* → SiF2*", "times": "3/2", "values": "as above"}, {"step": "SiF2* → SiF2(g)", "times": "3/2", "rev-vdW-DF2": [1.91, 1.91, -2.5, 0.8, 3.1], "r²SCAN+rVV10": [2.39, 2.39, -7.7, -3.4, -0.5], "optB88-vdW": [1.86, 1.86, -2.0, 1.3, 3.5], "RPBE": [1.52, 1.52, 1.7, 4.3, 6.1], "log10_prefactor": 17.6}]}, "by_thermodynamics": {"about": "Each reactant's most favourable overall reaction by itself or with the film, whatever its rate, among the calculated solids and this network's gases, by rev-vdW-DF2's free energy at 300 °C.", "TiF4": {"reaction": "2 TiSi2(s) + TiF4(g) → 3 TiSi(s) + SiF4(g)", "electronic energy, and free energy at 200, 300 and 400 °C with each gas at 1 bar, in eV": {"rev-vdW-DF2": [-0.56, -0.35, -0.31, -0.28], "r²SCAN+rVV10": [-1.02, -0.81, -0.77, -0.74], "optB88-vdW": [-0.76, -0.55, -0.51, -0.48], "RPBE": [-0.28, -0.07, -0.03, 0.01]}, "agreement": "The functionals agree on the sign at 300 °C, where they differ by up to 0.74 eV, or 183% of its mean size."}, "SiH4": {"reaction": "SiH4(g) → Si(s) + 2 H2(g)", "electronic energy, and free energy at 200, 300 and 400 °C with each gas at 1 bar, in eV": {"rev-vdW-DF2": [-0.24, -0.74, -0.84, -0.94], "r²SCAN+rVV10": [-0.18, -0.69, -0.78, -0.88], "optB88-vdW": [-0.2, -0.7, -0.8, -0.9], "RPBE": [0.0, -0.51, -0.6, -0.7]}, "agreement": "The functionals agree on the sign at 300 °C, where they differ by up to 0.24 eV, or 32% of its mean size."}}, "decomposition_in_the_gas": {"method": "Single points in Gaussian bases in our DFT code, on PBE0-D3(BJ) structures, for the single steps that a search with the learned potential OrbMol-v2 found likeliest. Saddles have transition-state theory's rates, and bonds that break without one a ceiling, from rejoining at every collision. The rates are for 10 Pa of the vapour in 100 Pa of N2, and are forward ones alone, so less is lost where the products rejoin. Surfaces, chains and routes of several steps aren't counted, and can be far faster. Against 5 measured rates of silanes' and aluminium alkyls' eliminations at high pressure, the rates were off by a mean factor of 18.1 in ωB97M-V, 19.8 in PBE0-D3(BJ) and 86.0 in r²SCAN-D4. As free-energy barriers, in ωB97M-V, 8 differences between them of over 0.2 eV (0.68 on average) were 29% off, and 100% had the right sign. So ωB97M-V missed our pass mark (tenfold, with differences under 50% off and 85% right in sign). No transition metal's rate was checked, nor the slowing at low pressure. These rates aren't in the simulation.", "TiF4": {"fastest_at_400_°C": "TiF4 → TiF3 + F", "log10 of a ceiling on the calculated channels' forward rate per second at 200, 300 and 400 °C": {"ωB97M-V": [-42.3, -32.2, -25.2], "PBE0-D3(BJ)": [-42.5, -32.3, -25.3], "r²SCAN-D4": [-46.8, -35.9, -28.3], "ωB97M(2)": [-43.5, -33.2, -26.0], "CCSD(T)": [-43.4, -33.1, -26.0]}}, "SiH4": {"fastest_at_400_°C": "SiH4 → SiH2 + H2", "doubts": ["This molecule is one of the check's. At 837 °C and high pressure, ωB97M-V's rate for single molecules is 7.4 times too slow."], "log10 of the calculated channels' forward rate per second at 200, 300 and 400 °C": {"ωB97M-V": [-13.9, -9.4, -6.3], "PBE0-D3(BJ)": [-14.8, -10.2, -6.9], "r²SCAN-D4": [-15.2, -10.5, -7.2], "ωB97M(2)": [-14.9, -10.2, -7.0], "CCSD(T)": [-14.4, -9.8, -6.7]}}}}, "simulated_growth": {"about": "Simulated every 25 °C. Growth is the metal's atoms a nm² in the last cycle, and counts from 0.15. It's unlimited, as in chemical vapour deposition, if it's over 30 or if a dose of the precursor by itself still deposits over a quarter as much after 200 to 1,900 s of it, on the shared steps, which lack any traps or routes that this cycle's add. That deposit may then still be changing, by tenfold or more. What one reactant deposits otherwise is named at about that share, and etching is a net loss of the metal. Such rates assume an endless supply of gas. Self-limited growth needn't be saturated, since the cycle may clear the residues that stop a reactant by itself. A window is where growth is self-limited, the metal's share of the deposit is within 9 at.% of the film's, the precursor doesn't go on depositing with its residues, and no foreign solid is named. One is named only if it's favoured at the end of every dose (in unlimited growth, of the precursor's), among the elements and the incomplete set of compounds, nearly all binary, that were calculated. The face also has to hold over one atom a nm² of each of its foreign elements, even if only in whole ligands, so a solid may be favoured within a window too. Of several, the one that gains most for each of its atoms is named, though another may be more stable. All four functionals put every checked deposition from a halide, a carbonyl or RuO4 too far uphill, by about half of its enthalpy's mean size, so a lack of growth, or etching, may be false even where they agree.", "doubt": "TiF3 leaves as fast as its vapour pressure in the model allows at 375 to 450 °C in r²SCAN+rVV10; 325 to 350 °C in optB88-vdW. That rate is an upper bound, and the pressure can be several powers of ten off, so any etching, onset or end of growth there is unsure. In rev-vdW-DF2 at 350 to 400 °C a dose converts or removes nearly all of the main solid in the one layer within reach, so with a deeper reach it might go on.", "rev-vdW-DF2": {"outcomes": {"50 to 175 °C": "no growth of TiSi2", "350 to 550 °C": "self-limited growth; a dose converts or removes nearly all of the main solid within reach, so the amounts may depend on that assumed depth", "575 to 650 °C": "etching; a dose converts or removes nearly all of the main solid within reach, so the amounts may depend on that assumed depth"}, "°C": [100, 150, 200, 250, 300, 350, 400], "Ti in a cycle": [0, 0.014, 0.35, 3.7, 5.2, 6.5, 6.3], "Si in a cycle": [0, 0.028, 0.7, 7.4, 10, 13, 13], "Ti from the precursor alone": [0, 0.029, 0, 0, 0, -0.015, "etches all within reach"], "at_175_°C_where_the_cycles_give_no_growth": {"left_on_each_nm2": {"Si*": 15, "F*": 0.34}, "most_limiting_step": "Si* + F* → SiF*, in the dose and purge of TiF4. Its barrier on the bare face is 0.93 eV. Made ten times faster both ways, it raises the growth a few cycles later from 0.097 to 0.66, the most of 14 tried that pile up no residue. Over the last 20 of 200 more cycles the mean growth is 0.66 with that haste, and 0.097 without."}}, "r²SCAN+rVV10": {"outcomes": {"50 °C": "no growth of TiSi2, with solid TiF3 favoured", "75 to 200 °C": "no growth of TiSi2", "350 to 550 °C": "self-limited growth; a dose converts or removes nearly all of the main solid within reach, so the amounts may depend on that assumed depth", "575 to 650 °C": "etching; a dose converts or removes nearly all of the main solid within reach, so the amounts may depend on that assumed depth"}, "°C": [100, 150, 200, 250, 300, 350, 400], "Ti in a cycle": [0, 0, 0.044, 0.77, 3.8, 8.2, 10], "Si in a cycle": [0, 0, 0.087, 1.5, 7.5, 16, 20], "Ti from the precursor alone": [0, 0, 0.01, -0.015, 0.005, 0, "etches all within reach"], "at_200_°C_where_the_cycles_give_no_growth": {"left_on_each_nm2": {"Si*": 15, "F*": 3.3, "TiF3*": 0.43, "TiF*": 0.083}, "most_limiting_step": "Si* + F* → SiF*, in the dose and purge of TiF4. Its barrier on the bare face is 1.13 eV. Made ten times faster both ways, it raises the growth a few cycles later from 0.044 to 0.34, the most of 13 tried that pile up no residue. Over the last 20 of 200 more cycles the mean growth is 0.34 with that haste, and 0.044 without."}}, "optB88-vdW": {"outcomes": {"50 to 125 °C": "no growth of TiSi2", "225 to 500 °C": "self-limited growth; a dose converts or removes nearly all of the main solid within reach, so the amounts may depend on that assumed depth", "525 to 650 °C": "etching; a dose converts or removes nearly all of the main solid within reach, so the amounts may depend on that assumed depth"}, "°C": [100, 150, 200, 250, 300, 350, 400], "Ti in a cycle": [0.0072, 0.83, 3.9, 8.1, 7.5, 6.7, 6.5], "Si in a cycle": [0.014, 1.6, 7.8, 16, 15, 13, 13], "Ti from the precursor alone": [0, 0, 0, 0, 0, -0.026, "etches all within reach"], "at_125_°C_where_the_cycles_give_no_growth": {"left_on_each_nm2": {"Si*": 13, "TiF*": 0.8, "TiF3*": 0.24, "F*": 0.097}, "most_limiting_step": "Si* + F* → SiF*, in the dose and purge of TiF4. Its barrier on the bare face is 0.82 eV. Made ten times faster both ways, it raises the growth a few cycles later from 0.14 to 0.27, the most of 13 tried that pile up no residue. Over the last 20 of 200 more cycles the mean growth is 0.27 with that haste, and 0.14 without."}}, "RPBE": {"outcomes": {"50 to 650 °C": "no growth of TiSi2"}, "°C": [100, 150, 200, 250, 300, 350, 400], "Ti in a cycle": [0, 0, 0, 0, 0, 0, 0], "Si in a cycle": [0, 0, 0, 0, 0.017, 0, 0], "Ti from the precursor alone": [0, 0, 0, 0, 0, 0, 0], "at_400_°C_where_the_cycles_give_no_growth": {"left_on_each_nm2": {"Si*": 9.9}, "most_limiting_step": "TiF4* → TiF3* + F*, in the dose and purge of TiF4. Its barrier on the bare face is 0.50 eV. Made ten times faster both ways, it raises the growth a few cycles later from 0.0001 to 0.001, the most of 10 tried that pile up no residue. Over the last 20 of 200 more cycles the mean growth is 0.001 with that haste, and 0.0001 without."}}, "rev-vdW-DF2, if every adsorbate crowds every other": {"50 to 250 °C": "no growth of TiSi2", "425 °C": "self-limited growth; a dose converts or removes nearly all of the main solid within reach, so the amounts may depend on that assumed depth", "450 to 650 °C": "no growth of TiSi2"}, "rev-vdW-DF2, if a metal atom can join or leave the film with one halogen, as at a kink": {"50 to 175 °C": "no growth of TiSi2", "350 to 550 °C": "self-limited growth; a dose converts or removes nearly all of the main solid within reach, so the amounts may depend on that assumed depth", "575 to 650 °C": "etching; a dose converts or removes nearly all of the main solid within reach, so the amounts may depend on that assumed depth"}}, "one_simulated_cycle": {"about": "Cycle 3 of rev-vdW-DF2's simulation at 300 °C, on each nm². Only the largest amounts are given.", "doses": [{"dose": "TiF4", "gases_given_off_less_taken_up": {"TiF4(g)": -5.2, "SiF4(g)": 3.7, "SiF2(g)": 2.9}, "left_after_its_purge": {"Si*": 3.8, "TiF*": 0.11}, "change_in_solids": {"TiSi(s)": 5.6, "TiSi2(s)": -0.67, "Ti5Si4(s)": 0.032}}, {"dose": "SiH4", "gases_given_off_less_taken_up": {"H2(g)": 34, "SiH4(g)": -17, "SiF2(g)": 0.071}, "left_after_its_purge": {"Si*": 15}, "change_in_solids": {"TiSi2(s)": 5.9, "TiSi(s)": -5.6, "Ti5Si4(s)": -0.032}}]}, "simulated_window_up_to_400_°C": {"rev-vdW-DF2": "200 to 400 °C", "r²SCAN+rVV10": "225 to 400 °C", "optB88-vdW": "150 to 400 °C", "RPBE": "none", "agreement": "The functionals disagree on whether there is one.", "rev-vdW-DF2, if every adsorbate crowds every other": "275 to 400 °C", "rev-vdW-DF2, if a metal atom can join or leave the film with one halogen, as at a kink": "200 to 400 °C"}}